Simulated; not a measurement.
{"formula": "Nb3Br8", "space_group": "R-3m", "property": "relaxed structure and ground state", "method": {"name": "HSEsol", "program": "dft", "in_general": "The crystal is relaxed with density functional theory in a plane-wave PAW code, using HSEsol, a hybrid of PBEsol with a quarter of exact exchange at short range, with spin. DFT starts from a learned potential's guess (PET-MAD or PET-OMat) where that lies near the starting structure, and from the starting structure too where the guess goes far. A few collinear magnetic orders are tried wherever a moment survives, and the relaxation keeps the starting symmetry unless such an order lowers it. All this is at 0 K, for perfectly ordered crystals, without zero-point energy, spin–orbit coupling, a Hubbard U or long-range dispersion forces. Here r²SCAN relaxes each crystal first and searches its magnetic orders. HSEsol then relaxes it again on a coarser k-mesh, and its energy is corrected to the usual mesh by the change that r²SCAN shows between the two. In HSE06, where we tested it, that leaves an error of about 2 meV per atom in an insulator, and up to 20 in a metal. Where both functionals give a crystal no moments and a gap of over 0.15 eV, and r²SCAN shows that the coarser mesh displaces its structure, that is corrected in the same way.", "caveats": ["HSEsol keeps HSE06's screening length, which HSE06's authors chose partly by its agreement with 13 solids' measured band gaps, and this crystal may have been among them."]}, "values": {"volume_Å3_per_atom": 26.23, "density_g_per_cm3": 5.28, "formation_energy_eV_per_atom": -1.137, "band_gap_eV": 1.08, "least_direct_gap_eV": 1.18, "magnetic_order": "antiferromagnetic", "net_spin_moment_μB_per_formula_unit": 0.0, "largest_atomic_spin_moment_μB": 0.18}, "structure": {"cell": {"a": 7.017, "c": 40.604}, "sites": [["Nb", "18h", 0.1343, 0.8657, 0.415], ["Br", "6c", 0, 0, 0.2177], ["Br", "6c", 0, 0, 0.367], ["Br", "18h", 0.1639, 0.8361, 0.9532], ["Br", "18h", 0.1655, 0.8345, 0.5421]], "relaxed_in": "HSEsol", "starting_structure": "a measured one from the Crystallography Open Database", "before_relaxation": {"space_group": "R-3m", "cell": {"a": 7.08, "c": 38.975}, "sites": [["Nb", "18h", 0.1357, 0.8643, 0.4159], ["Br", "6c", 0, 0, 0.2152], ["Br", "6c", 0, 0, 0.3648], ["Br", "18h", 0.163, 0.837, 0.9545], ["Br", "18h", 0.1663, 0.8337, 0.5398]]}}, "measured": ["Measured at an unlisted temperature: a = 7.080 Å and c = 38.975 Å (Journal of the Less-Common Metals 11, 31, 1966; COD 1539108). The relaxed volume is 2.3% larger. In the measured cell, the relaxed fractional coordinates put every atom within 0.10 Å of its measured place."], "notes_on_the_results": {"notes": ["Relaxed Nb₃Br₈: space group R-3m, 22 atoms in the primitive cell, 26.23 Å³ per atom, 5.28 g/cm³", "Neighbours: Nb has 6 Br (3 at 2.54, 2 at 2.67 and 1 at 2.78 Å) and 2 Nb at 2.83 Å [NbBr₆ octahedron, angles 79 to 112°]. Br1 has 3 Nb at 2.78 Å. Br2 has 3 Nb at 2.54 Å. Br3 has 2 Nb at 2.67 Å (104° apart). Br4 has 2 Nb at 2.54 Å (68° apart).", "The strongest bonds, judged by their lengths, form layers, and the shortest contact between those is Br–Br at 3.86 Å.", "Formation energy: −1.137 eV per atom, from bcc Nb (space group Im-3m) and solid Br₂ (space group Cmce).", "Magnetism: antiferromagnetic, with no net moment. Spins are parallel out to 6.12 Å, and opposed in all of the Nb–Nb pairs at 6.68 Å and in none at 7.02 Å. The spins form alternating (001) layers, 6.6 to 6.9 Å apart. The moments within atomic spheres, whose radii are about 0.4 of each atom's shortest bond and so grow with it, are Nb ±0.18 μB. r²SCAN searched the magnetic orders from 17 collinear starts, and its best with opposed spins was then relaxed in HSEsol, as were parallel spins. In HSEsol it lies 5.4 meV per Nb below them. In r²SCAN itself, the best order with opposed spins lies 7.3 meV per Nb below parallel spins.", "r²SCAN had relaxed the crystal to 27.15 Å³ per atom.", "Band gap (HSEsol): 1.08 eV, indirect, from the zone-boundary point k = (0, 0, 1.5) to the zone-boundary point k = (0.5, 0, 0.5). The least direct gap is 1.18 eV, at a point near k = (0.12, 0.03, 1.5). On this structure r²SCAN's gap is 0.57 eV, from the zone-boundary point k = (0, 0, 1.5) to the zone-boundary point k = (0, 0.5, 1), and its least direct gap is 0.65 eV. Here k is in the reciprocal axes of the conventional cell."]}, "run_times": {"this_calculation": ["r²SCAN single point, 8 runs (22 atoms): from 7 s (25 k-points, light settings) to 15 s (25 k-points, spin-polarised, light settings) on 4 vCPUs (AMD EPYC), summing to 93 s.", "r²SCAN single point, 17 runs (spin-polarised): from 8 s (22 atoms, 25 k-points, light settings) to 30 s (44 atoms, 18 k-points, light settings) on 16 vCPUs, summing to 4.1 min.", "r²SCAN relaxation, 3 runs (22 atoms, spin-polarised): from 18 s (81 k-points, 2 steps) to 25 s (81 k-points, 5 steps) on 16 vCPUs (AMD EPYC), summing to 66 s.", "HSEsol single point, 5 runs (22 atoms, 16 k-points, spin-polarised): 2.1 to 5.0 min each on 16 vCPUs (AMD EPYC), summing to 16 min.", "PBEsol+U single point, 2 runs (22 atoms, 4 k-points, spin-polarised): 7 s each on 4 vCPUs (AMD EPYC).", "HSEsol relaxation, 2 runs (22 atoms, 16 k-points, spin-polarised, 6 steps): 9.0 to 16 min each on 16 vCPUs (AMD EPYC).", "r²SCAN single point with band energies, 2 runs (22 atoms, 81 k-points, spin-polarised): 39 s (bands at 38 k-points) and 55 s (bands at 48 k-points) on 16 vCPUs.", "HSEsol single point with band energies (22 atoms, 16 k-points, bands at 4 k-points, spin-polarised): 6.0 min on 16 vCPUs (AMD EPYC).", "Together these used 14 vCPU-hours."]}}